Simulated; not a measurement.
{"formula": "MgCdCr4Se8", "space_group": "F-43m", "property": "magnetocrystalline anisotropy and orbital moments", "method": {"name": "r²SCAN with spin–orbit coupling, by second variation with a local stand-in for r²SCAN's exchange–correlation kernel in the spins' response", "program": "dft", "known_error": "We haven't tested its orbital moments against measurements."}, "notes": ["The crystal and its order are cubic, so to second order in the coupling no direction is favoured. The fourth-order constant that is left isn't calculated.", "Orbital moments are means over a site's atoms, within atomic spheres, in second variation, and positive where parallel to the atom's spin.", "The finest k-mesh has 64 points, with 172 empty bands and a smearing of 0.05 eV.", "An element's sites are numbered as they come in the structure.", "The remaining notes are on the crystal's structure and ground state.", "r²SCAN can choose the wrong magnetic order, or give one to a crystal that really has none."], "caution": "The crystal's structure or ground state is in some doubt; see the notes after the results.", "structure": {"cell": {"a": 10.765}, "sites": [["Mg", "4a", 0, 0, 0], ["Cd", "4c", 0.25, 0.25, 0.25], ["Cr", "16e", 0.6255, 0.6255, 0.6255], ["Se", "16e", 0.3897, 0.3897, 0.3897], ["Se", "16e", 0.8627, 0.8627, 0.8627]], "relaxed_in": "r²SCAN", "starting_structure": "a calculated one, made by putting other elements into a structure from the Materials Project or the Crystallography Open Database and relaxing it with the learned potential PET-OMat"}, "values": {"anisotropy_constant_MJ_per_m3": null, "spin_magnetisation_T": 0.45, "orbital_moments_μB": {"spins along a": {"Cr": -0.004, "Se1": 0.003, "Se2": 0.003}}}, "ground_state": {"method": "r²SCAN", "program": "dft", "energy_above_hull_meV_per_atom": 0, "magnetic_order": "ferromagnetic"}, "notes_on_the_results": {"notes": ["Spin–orbit coupling is added to the collinear state by second variation. In r²SCAN the spin moments within atomic spheres are Cr 2.95, Se1 −0.11, Se2 −0.10 μB. Without spin–orbit coupling, and on a rough k-mesh, the gap is about 1.0 eV.", "The remaining notes are on the crystal's structure and ground state.", "Without a U, the gap in r²SCAN of a compound with moments on an open d shell can be several times too narrow."]}, "run_times": {"this_property": ["r²SCAN single point with force-theorem magnetic anisotropy (14 atoms, 4×4×4 k-mesh, spin-polarised): 2.9 min on 4 vCPUs (Intel Xeon)."]}}